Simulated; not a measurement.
{"material": "amorphous Nb₀.₈Ta₀.₂O₂.₅ on 4H-SiC", "family": "amorphous insulators on GaN and silicon carbide", "design": {"channel": "4H-SiC", "host": "Nb", "guest": "Ta", "share": 0.2, "nitrogen": 0}, "what": "one periodic stack of amorphous Nb₀.₈Ta₀.₂O₂.₅ and 4H-SiC(0001), with two interfaces", "formula": "Nb21Ta5C120H24O77Si120", "method": "Quenched from the melt with the learned potential PET-MAD, and partly relaxed in r²SCAN with the channel's inner planes held. The barriers use this stack's line-up, HSE06 edges for the channel, and dielectric-dependent PBE0 edges for the vibrating glass. The channel is two mirrored halves, whose backs are capped with hydrogen and face each other across a gap.", "check_against_measurements": {"summary": "Barriers for holes were compared with 18 photoemission values from three groups, mostly of simple oxides on GaN. A change of insulator within one group's values was 0.63 eV off, against 1.03 eV for predicting no change, but among the metal oxides alone it was hardly better than predicting no change. Barriers for electrons failed the same check (1.6 eV off, no better than no change), and oxynitrides, the interface's own dipole and the other properties are unchecked.", "properties": {"barrier for holes": {"bar": "missed, with an error in a change of 0.63 eV, where 0.5 was allowed and predicting no change gives 1.03", "least_change_taken_as_resolved": "0.65 eV"}}, "failed": {"barrier for electrons": "an error in a change of 1.63 eV, against a bar of 0.50 and 1.60 for predicting no change"}}, "known_limit": "Against 12 measured cases on GaN and SiC, ten of this method's conduction edges were within about 0.8 eV, as often high as low. MgO's was about 3 eV too low, and that of an oxide of Al and Ti 1.5 eV too high. So a change in the barrier for electrons between insulators was no better than predicting none.", "caveats": ["By our own rule, a cell is partly crystallised if its cations' strongest Bragg peak is over half a perfect crystal's. Glassy ones have 0.15 to 0.4 of it, and some lie between.", "The hybrid's gaps of these glasses can miss those of real films by about 2 eV either way. Silica's is 9.9 eV against a measured 8.9 (Afanas'ev and Stesmans, 2000), and MgO's barriers on GaN are 2.3 eV for holes and 0.1 for electrons, against a measured 1.2 and 2.8 (Supardan and colleagues, 2019)."], "quench_ps": 13.8, "partly_crystallised": false, "strongest_bragg_peak_of_the_cations": 0.29, "barriers_ev": {"electrons": -0.236, "holes": 2.226}, "r2scan_gap_at_one_k_point_ev": 1.5, "largest_force_left_ev_angstrom": 0.113, "structure_from_learned_potential": {"lattice_angstrom": [[9.228, 5.328, 0.0], [-9.228, 5.328, 0.0], [0.0, 0.0, 50.923]], "sites_fractional": [["Si", 0.9973, 0.5026, 0.5373], ["Si", 0.1631, 0.8315, 0.5395], ["Si", 0.0007, 0.0034, 0.537], ["Si", 0.1632, 0.3376, 0.539], ["Si", 0.3415, 0.67, 0.54], ["Si", 0.3314, 0.1706, 0.5373], ["Si", 0.5016, 0.5, 0.538], ["Si", 0.6679, 0.833, 0.5367], ["Si", 0.5104, 0.0053, 0.5403], ["Si", 0.6644, 0.3375, 0.5382], ["Si", 0.8318, 0.6655, 0.5392], ["Si", 0.8359, 0.1715, 0.5367], ["C", 0.1704, 0.6687, 0.5274], ["C", 0.3353, 0.0002, 0.5283], ["C", 0.1656, 0.1717, 0.5253], ["C", 0.334, 0.5013, 0.5269], ["C", 0.5016, 0.8367, 0.5261], ["C", 0.4985, 0.3337, 0.5252], ["C", 0.6677, 0.6661, 0.5254], ["C", 0.8335, 0.0022, 0.5254], ["C", 0.6677, 0.1713, 0.5261], ["C", 0.8318, 0.5015, 0.5254], ["C", 0.9991, 0.8333, 0.5262], ["C", 0.0006, 0.338, 0.525], ["Si", 0.1679, 0.6673, 0.4894], ["Si", 0.3339, 0.9995, 0.4897], ["Si", 0.1666, 0.1681, 0.4886], ["Si", 0.3333, 0.5002, 0.4893], ["Si", 0.4997, 0.834, 0.489], ["Si", 0.4997, 0.3335, 0.4885], ["Si", 0.6671, 0.6663, 0.4887], ["Si", 0.8334, 0.0002, 0.4885], ["Si", 0.6663, 0.1674, 0.4889], ["Si", 0.8327, 0.5001, 0.4886], ["Si", 0.9996, 0.8328, 0.489], ["Si", 0.0003, 0.3342, 0.4884], ["C", 0.1667, 0.5, 0.4765], ["C", 0.3333, 0.8333, 0.4765], ["C", 0.1667, 1.0, 0.4765], ["C", 0.3333, 0.3333, 0.4765], ["C", 0.5, 0.6667, 0.4765], ["C", 0.5, 0.1667, 0.4765], ["C", 0.6667, 0.5, 0.4765], ["C", 0.8333, 0.8333, 0.4765], ["C", 0.6667, 1.0, 0.4765], ["C", 0.8333, 0.3333, 0.4765], ["C", 0.0, 0.6667, 0.4765], ["C", 0.0, 0.1667, 0.4765], ["Si", 0.1667, 0.5, 0.4393], ["Si", 0.3333, 0.8333, 0.4393], ["Si", 0.1667, 1.0, 0.4393], ["Si", 0.3333, 0.3333, 0.4393], ["Si", 0.5, 0.6667, 0.4393], ["Si", 0.5, 0.1667, 0.4393], ["Si", 0.6667, 0.5, 0.4393], ["Si", 0.8333, 0.8333, 0.4393], ["Si", 0.6667, 1.0, 0.4393], ["Si", 0.8333, 0.3333, 0.4393], ["Si", 0.0, 0.6667, 0.4393], ["Si", 0.0, 0.1667, 0.4393], ["C", 0.1667, 0.6667, 0.4269], ["C", 0.3333, 0.0, 0.4269], ["C", 0.1667, 0.1667, 0.4269], ["C", 0.3333, 0.5, 0.4269], ["C", 0.5, 0.8333, 0.4269], ["C", 0.5, 0.3333, 0.4269], ["C", 0.6667, 0.6667, 0.4269], ["C", 0.8333, 0.0, 0.4269], ["C", 0.6667, 0.1667, 0.4269], ["C", 0.8333, 0.5, 0.4269], ["C", 0.0, 0.8333, 0.4269], ["C", 0.0, 0.3333, 0.4269], ["Si", 0.1667, 0.6667, 0.3898], ["Si", 0.3333, 0.0, 0.3898], ["Si", 0.1667, 0.1667, 0.3898], ["Si", 0.3333, 0.5, 0.3898], ["Si", 0.5, 0.8333, 0.3898], ["Si", 0.5, 0.3333, 0.3898], ["Si", 0.6667, 0.6667, 0.3898], ["Si", 0.8333, 0.0, 0.3898], ["Si", 0.6667, 0.1667, 0.3898], ["Si", 0.8333, 0.5, 0.3898], ["Si", 0.0, 0.8333, 0.3898], ["Si", 0.0, 0.3333, 0.3898], ["C", 1.0, 0.5, 0.3776], ["C", 0.1667, 0.8333, 0.3776], ["C", 0.0, 0.0, 0.3776], ["C", 0.1667, 0.3333, 0.3776], ["C", 0.3333, 0.6667, 0.3776], ["C", 0.3333, 0.1667, 0.3776], ["C", 0.5, 0.5, 0.3776], ["C", 0.6667, 0.8333, 0.3776], ["C", 0.5, 1.0, 0.3776], ["C", 0.6667, 0.3333, 0.3776], ["C", 0.8333, 0.6667, 0.3776], ["C", 0.8333, 0.1667, 0.3776], ["Si", 1.0, 0.5, 0.3404], ["Si", 0.1667, 0.8333, 0.3404], ["Si", 0.0, 0.0, 0.3404], ["Si", 0.1667, 0.3333, 0.3404], ["Si", 0.3333, 0.6667, 0.3404], ["Si", 0.3333, 0.1667, 0.3404], ["Si", 0.5, 0.5, 0.3404], ["Si", 0.6667, 0.8333, 0.3404], ["Si", 0.5, 1.0, 0.3404], ["Si", 0.6667, 0.3333, 0.3404], ["Si", 0.8333, 0.6667, 0.3404], ["Si", 0.8333, 0.1667, 0.3404], ["C", 0.1667, 0.6667, 0.328], ["C", 0.3333, 0.0, 0.328], ["C", 0.1667, 0.1667, 0.328], ["C", 0.3333, 0.5, 0.328], ["C", 0.5, 0.8333, 0.328], ["C", 0.5, 0.3333, 0.328], ["C", 0.6667, 0.6667, 0.328], ["C", 0.8333, 0.0, 0.328], ["C", 0.6667, 0.1667, 0.328], ["C", 0.8333, 0.5, 0.328], ["C", 0.0, 0.8333, 0.328], ["C", 0.0, 0.3333, 0.328], ["H", 0.1667, 0.6667, 0.307], ["H", 0.3333, 0.0, 0.307], ["H", 0.1667, 0.1667, 0.307], ["H", 0.3333, 0.5, 0.307], ["H", 0.5, 0.8333, 0.307], ["H", 0.5, 0.3333, 0.307], ["H", 0.6667, 0.6667, 0.307], ["H", 0.8333, 0.0, 0.307], ["H", 0.6667, 0.1667, 0.307], ["H", 0.8333, 0.5, 0.307], ["H", 0.0, 0.8333, 0.307], ["H", 0.0, 0.3333, 0.307], ["Si", 0.0031, 0.5024, 0.9992], ["Si", 0.1705, 0.8369, 0.0014], ["Si", 0.0051, 0.0021, 0.9998], ["Si", 0.1655, 0.332, 0.9997], ["Si", 0.3323, 0.6667, 0.9995], ["Si", 0.3383, 0.1701, 0.0001], ["Si", 0.5011, 0.5041, 0.0], ["Si", 0.6665, 0.8348, 1.0], ["Si", 0.5039, 0.0042, 0.0001], ["Si", 0.6674, 0.3358, 0.9997], ["Si", 0.8358, 0.6706, 0.9965], ["Si", 0.8363, 0.1674, 0.9999], ["C", 0.1682, 0.6683, 0.0124], ["C", 0.338, 0.0042, 0.0129], ["C", 0.1701, 0.1683, 0.0123], ["C", 0.3322, 0.5, 0.0121], ["C", 0.4996, 0.8345, 0.0121], ["C", 0.5021, 0.3372, 0.0122], ["C", 0.67, 0.6696, 0.0115], ["C", 0.8359, 0.0002, 0.012], ["C", 0.6705, 0.1701, 0.0123], ["C", 0.8352, 0.5037, 0.0106], ["C", 0.0003, 0.8338, 0.0118], ["C", 0.0007, 0.3345, 0.0123], ["Si", 0.167, 0.6667, 0.0494], ["Si", 0.3344, 0.0009, 0.0496], ["Si", 0.1673, 0.1669, 0.0493], ["Si", 0.3329, 0.4999, 0.0492], ["Si", 0.4996, 0.8333, 0.0493], ["Si", 0.5002, 0.334, 0.0493], ["Si", 0.6679, 0.6673, 0.0489], ["Si", 0.8338, 0.9998, 0.0492], ["Si", 0.6676, 0.1675, 0.0493], ["Si", 0.8337, 0.5012, 0.0485], ["Si", 0.9991, 0.8328, 0.0491], ["Si", 1.0, 0.3336, 0.0493], ["C", 0.1667, 0.5, 0.0617], ["C", 0.3333, 0.8333, 0.0617], ["C", 0.1667, 1.0, 0.0617], ["C", 0.3333, 0.3333, 0.0617], ["C", 0.5, 0.6667, 0.0617], ["C", 0.5, 0.1667, 0.0617], ["C", 0.6667, 0.5, 0.0617], ["C", 0.8333, 0.8333, 0.0617], ["C", 0.6667, 1.0, 0.0617], ["C", 0.8333, 0.3333, 0.0617], ["C", 0.0, 0.6667, 0.0617], ["C", 0.0, 0.1667, 0.0617], ["Si", 0.1667, 0.5, 0.0989], ["Si", 0.3333, 0.8333, 0.0989], ["Si", 0.1667, 1.0, 0.0989], ["Si", 0.3333, 0.3333, 0.0989], ["Si", 0.5, 0.6667, 0.0989], ["Si", 0.5, 0.1667, 0.0989], ["Si", 0.6667, 0.5, 0.0989], ["Si", 0.8333, 0.8333, 0.0989], ["Si", 0.6667, 1.0, 0.0989], ["Si", 0.8333, 0.3333, 0.0989], ["Si", 0.0, 0.6667, 0.0989], ["Si", 0.0, 0.1667, 0.0989], ["C", 0.1667, 0.6667, 0.1113], ["C", 0.3333, 0.0, 0.1113], ["C", 0.1667, 0.1667, 0.1113], ["C", 0.3333, 0.5, 0.1113], ["C", 0.5, 0.8333, 0.1113], ["C", 0.5, 0.3333, 0.1113], ["C", 0.6667, 0.6667, 0.1113], ["C", 0.8333, 0.0, 0.1113], ["C", 0.6667, 0.1667, 0.1113], ["C", 0.8333, 0.5, 0.1113], ["C", 0.0, 0.8333, 0.1113], ["C", 0.0, 0.3333, 0.1113], ["Si", 0.1667, 0.6667, 0.1483], ["Si", 0.3333, 0.0, 0.1483], ["Si", 0.1667, 0.1667, 0.1483], ["Si", 0.3333, 0.5, 0.1483], ["Si", 0.5, 0.8333, 0.1483], ["Si", 0.5, 0.3333, 0.1483], ["Si", 0.6667, 0.6667, 0.1483], ["Si", 0.8333, 0.0, 0.1483], ["Si", 0.6667, 0.1667, 0.1483], ["Si", 0.8333, 0.5, 0.1483], ["Si", 0.0, 0.8333, 0.1483], ["Si", 0.0, 0.3333, 0.1483], ["C", 1.0, 0.5, 0.1606], ["C", 0.1667, 0.8333, 0.1606], ["C", 0.0, 0.0, 0.1606], ["C", 0.1667, 0.3333, 0.1606], ["C", 0.3333, 0.6667, 0.1606], ["C", 0.3333, 0.1667, 0.1606], ["C", 0.5, 0.5, 0.1606], ["C", 0.6667, 0.8333, 0.1606], ["C", 0.5, 1.0, 0.1606], ["C", 0.6667, 0.3333, 0.1606], ["C", 0.8333, 0.6667, 0.1606], ["C", 0.8333, 0.1667, 0.1606], ["Si", 1.0, 0.5, 0.1978], ["Si", 0.1667, 0.8333, 0.1978], ["Si", 0.0, 0.0, 0.1978], ["Si", 0.1667, 0.3333, 0.1978], ["Si", 0.3333, 0.6667, 0.1978], ["Si", 0.3333, 0.1667, 0.1978], ["Si", 0.5, 0.5, 0.1978], ["Si", 0.6667, 0.8333, 0.1978], ["Si", 0.5, 1.0, 0.1978], ["Si", 0.6667, 0.3333, 0.1978], ["Si", 0.8333, 0.6667, 0.1978], ["Si", 0.8333, 0.1667, 0.1978], ["C", 0.1667, 0.6667, 0.2102], ["C", 0.3333, 0.0, 0.2102], ["C", 0.1667, 0.1667, 0.2102], ["C", 0.3333, 0.5, 0.2102], ["C", 0.5, 0.8333, 0.2102], ["C", 0.5, 0.3333, 0.2102], ["C", 0.6667, 0.6667, 0.2102], ["C", 0.8333, 0.0, 0.2102], ["C", 0.6667, 0.1667, 0.2102], ["C", 0.8333, 0.5, 0.2102], ["C", 0.0, 0.8333, 0.2102], ["C", 0.0, 0.3333, 0.2102], ["H", 0.1667, 0.6667, 0.2312], ["H", 0.3333, 0.0, 0.2312], ["H", 0.1667, 0.1667, 0.2312], ["H", 0.3333, 0.5, 0.2312], ["H", 0.5, 0.8333, 0.2312], ["H", 0.5, 0.3333, 0.2312], ["H", 0.6667, 0.6667, 0.2312], ["H", 0.8333, 0.0, 0.2312], ["H", 0.6667, 0.1667, 0.2312], ["H", 0.8333, 0.5, 0.2312], ["H", 0.0, 0.8333, 0.2312], ["H", 0.0, 0.3333, 0.2312], ["O", 0.07, 0.5226, 0.6136], ["O", 0.0588, 0.8682, 0.7985], ["O", 0.509, 0.3238, 0.9141], ["Nb", 0.6573, 0.9987, 0.9418], ["Ta", 0.5332, 0.7442, 0.5976], ["Nb", 0.6954, 0.1049, 0.6015], ["O", 0.7907, 0.6921, 0.8352], ["O", 0.9001, 0.9553, 0.657], ["O", 0.0338, 0.3335, 0.9231], ["O", 0.0266, 0.1585, 0.872], ["O", 0.5815, 0.3835, 0.8502], ["O", 0.6592, 0.3546, 0.7943], ["O", 0.3294, 0.0109, 0.6053], ["O", 0.0056, 0.3557, 0.8305], ["O", 0.4265, 0.7883, 0.623], ["O", 0.0115, 0.9819, 0.8405], ["Ta", 0.6421, 0.4803, 0.5963], ["Nb", 0.4313, 0.3093, 0.8786], ["O", 0.5021, 0.4911, 0.8059], ["O", 0.3281, 0.6569, 0.9672], ["O", 0.2303, 0.2919, 0.8242], ["Nb", 0.4827, 0.3462, 0.726], ["O", 0.0254, 0.0152, 0.9673], ["Nb", 0.3492, 0.9131, 0.6327], ["O", 0.8298, 0.0326, 0.9253], ["Nb", 0.0448, 0.197, 0.8353], ["O", 0.3115, 0.1721, 0.5691], ["O", 0.1519, 0.7708, 0.6288], ["Nb", 0.1688, 0.0296, 0.5921], ["O", 0.8259, 0.5472, 0.9098], ["Ta", 0.9953, 0.3505, 0.5947], ["O", 0.5406, 0.3467, 0.6239], ["O", 0.0582, 0.828, 0.9238], ["O", 0.3498, 0.038, 0.9261], ["Nb", 0.8427, 0.6989, 0.9241], ["O", 0.8892, 0.851, 0.8945], ["O", 0.9471, 0.1017, 0.8027], ["O", 0.6416, 0.1504, 0.9246], ["O", 0.5236, 0.8334, 0.9255], ["Ta", 0.0547, 0.9911, 0.8775], ["O", 0.5516, 0.0187, 0.5725], ["O", 0.7972, 0.3043, 0.6053], ["Nb", 0.177, 0.9809, 0.9436], ["O", 0.5215, 0.0219, 0.968], ["O", 0.5146, 0.4996, 0.5699], ["Nb", 0.9167, 0.9826, 0.6243], ["Nb", 0.6751, 0.5044, 0.8217], ["O", 0.3634, 0.4227, 0.8768], ["O", 0.5898, 0.6234, 0.6126], ["Nb", 0.5186, 0.2075, 0.9404], ["O", 0.4119, 0.1714, 0.7353], ["O", 0.6634, 0.8212, 0.5683], ["O", 0.7765, 0.6267, 0.7821], ["O", 0.3728, 0.6772, 0.5721], ["Nb", 0.0074, 0.6645, 0.6012], ["O", 0.6498, 0.3508, 0.5702], ["O", 0.9645, 0.4919, 0.7736], ["O", 0.1399, 0.3491, 0.5711], ["O", 0.226, 0.1976, 0.7771], ["O", 0.3464, 0.1658, 0.9676], ["O", 0.3306, 0.5241, 0.9254], ["O", 0.5008, 0.5196, 0.9682], ["O", 0.0154, 0.0142, 0.5688], ["Nb", 0.5152, 0.2496, 0.6587], ["Nb", 0.7777, 0.4759, 0.7685], ["O", 0.18, 0.8547, 0.9698], ["O", 0.3742, 0.038, 0.6613], ["O", 0.8385, 0.6806, 0.9643], ["Nb", 0.0421, 0.0227, 0.7823], ["O", 0.4622, 0.3356, 0.6874], ["O", 0.0817, 0.8252, 0.8628], ["O", 0.8885, 0.538, 0.8223], ["Nb", 0.0002, 0.7617, 0.8306], ["Nb", 0.0104, 0.1727, 0.9404], ["O", 0.1512, 0.6974, 0.8206], ["O", 0.568, 0.0784, 0.6274], ["O", 0.1359, 0.123, 0.6186], ["O", 0.8268, 0.5612, 0.6158], ["O", 0.8377, 0.1509, 0.9677], ["O", 0.1383, 0.8209, 0.5722], ["O", 0.1468, 0.3176, 0.9676], ["O", 0.6844, 0.434, 0.7348], ["O", 0.7089, 0.9282, 0.6124], ["Ta", 0.0565, 0.5132, 0.8073], ["O", 0.4085, 0.4325, 0.7516], ["O", 0.8259, 0.6456, 0.5713], ["O", 0.2135, 0.486, 0.7908], ["O", 0.9273, 0.1758, 0.6159], ["O", 0.983, 0.8536, 0.6093], ["Nb", 0.4973, 0.649, 0.9417], ["O", 0.6503, 0.8363, 0.9677], ["O", 0.6481, 0.3275, 0.9676], ["Nb", 0.3256, 0.3946, 0.7871], ["O", 0.2723, 0.1208, 0.8754], ["O", 0.1168, 0.1047, 0.9205], ["O", 0.1501, 0.6417, 0.917], ["O", 0.6422, 0.6558, 0.9211], ["O", 0.989, 0.5055, 0.5696], ["O", 0.0203, 0.5091, 0.9675], ["Nb", 0.1546, 0.5272, 0.9394], ["O", 0.8475, 0.1845, 0.5685], ["O", 0.6805, 0.2854, 0.6689], ["O", 0.9601, 0.9675, 0.7525]]}, "structure_after_r2scan": {"lattice_angstrom": [[9.228, 5.328, 0.0], [-9.228, 5.328, 0.0], [0.0, 0.0, 50.923]], "sites_fractional": [["Si", 0.9962, 0.5002, 0.5374], ["Si", 0.1626, 0.8298, 0.5395], ["Si", 0.9997, 0.001, 0.5374], ["Si", 0.1622, 0.3349, 0.5388], ["Si", 0.3397, 0.6673, 0.5396], ["Si", 0.3304, 0.1681, 0.5375], ["Si", 0.5006, 0.4993, 0.5383], ["Si", 0.6673, 0.8314, 0.5363], ["Si", 0.508, 0.0027, 0.5399], ["Si", 0.6632, 0.3355, 0.5378], ["Si", 0.831, 0.6634, 0.5391], ["Si", 0.8341, 0.1689, 0.5365], ["C", 0.169, 0.6667, 0.5275], ["C", 0.3343, 0.9985, 0.5282], ["C", 0.1649, 0.1693, 0.5255], ["C", 0.3328, 0.499, 0.5268], ["C", 0.5008, 0.8349, 0.526], ["C", 0.497, 0.3324, 0.5254], ["C", 0.667, 0.6646, 0.5254], ["C", 0.8331, 0.0005, 0.5255], ["C", 0.6664, 0.1694, 0.526], ["C", 0.8313, 0.4997, 0.5254], ["C", 0.9983, 0.8316, 0.5263], ["C", 0.9994, 0.3358, 0.5251], ["Si", 0.1675, 0.6669, 0.4893], ["Si", 0.3336, 0.9992, 0.4896], ["Si", 0.1664, 0.1677, 0.4887], ["Si", 0.3331, 0.4996, 0.4892], ["Si", 0.4996, 0.8336, 0.4889], ["Si", 0.4993, 0.3333, 0.4886], ["Si", 0.667, 0.6658, 0.4886], ["Si", 0.8335, 1.0, 0.4884], ["Si", 0.6661, 0.1671, 0.4888], ["Si", 0.8327, 0.4998, 0.4886], ["Si", 0.9993, 0.8325, 0.489], ["Si", 0.0001, 0.334, 0.4884], ["C", 0.1667, 0.5, 0.4765], ["C", 0.3333, 0.8333, 0.4765], ["C", 0.1667, 1.0, 0.4765], ["C", 0.3333, 0.3333, 0.4765], ["C", 0.5, 0.6667, 0.4765], ["C", 0.5, 0.1667, 0.4765], ["C", 0.6667, 0.5, 0.4765], ["C", 0.8333, 0.8333, 0.4765], ["C", 0.6667, 1.0, 0.4765], ["C", 0.8333, 0.3333, 0.4765], ["C", 0.0, 0.6667, 0.4765], ["C", 0.0, 0.1667, 0.4765], ["Si", 0.1667, 0.5, 0.4393], ["Si", 0.3333, 0.8333, 0.4393], ["Si", 0.1667, 1.0, 0.4393], ["Si", 0.3333, 0.3333, 0.4393], ["Si", 0.5, 0.6667, 0.4393], ["Si", 0.5, 0.1667, 0.4393], ["Si", 0.6667, 0.5, 0.4393], ["Si", 0.8333, 0.8333, 0.4393], ["Si", 0.6667, 1.0, 0.4393], ["Si", 0.8333, 0.3333, 0.4393], ["Si", 0.0, 0.6667, 0.4393], ["Si", 0.0, 0.1667, 0.4393], ["C", 0.1667, 0.6667, 0.4269], ["C", 0.3333, 0.0, 0.4269], ["C", 0.1667, 0.1667, 0.4269], ["C", 0.3333, 0.5, 0.4269], ["C", 0.5, 0.8333, 0.4269], ["C", 0.5, 0.3333, 0.4269], ["C", 0.6667, 0.6667, 0.4269], ["C", 0.8333, 0.0, 0.4269], ["C", 0.6667, 0.1667, 0.4269], ["C", 0.8333, 0.5, 0.4269], ["C", 0.0, 0.8333, 0.4269], ["C", 0.0, 0.3333, 0.4269], ["Si", 0.1667, 0.6667, 0.3898], ["Si", 0.3333, 0.0, 0.3898], ["Si", 0.1667, 0.1667, 0.3898], ["Si", 0.3333, 0.5, 0.3898], ["Si", 0.5, 0.8333, 0.3898], ["Si", 0.5, 0.3333, 0.3898], ["Si", 0.6667, 0.6667, 0.3898], ["Si", 0.8333, 0.0, 0.3898], ["Si", 0.6667, 0.1667, 0.3898], ["Si", 0.8333, 0.5, 0.3898], ["Si", 0.0, 0.8333, 0.3898], ["Si", 0.0, 0.3333, 0.3898], ["C", 1.0, 0.5, 0.3776], ["C", 0.1667, 0.8333, 0.3776], ["C", 0.0, 0.0, 0.3776], ["C", 0.1667, 0.3333, 0.3776], ["C", 0.3333, 0.6667, 0.3776], ["C", 0.3333, 0.1667, 0.3776], ["C", 0.5, 0.5, 0.3776], ["C", 0.6667, 0.8333, 0.3776], ["C", 0.5, 1.0, 0.3776], ["C", 0.6667, 0.3333, 0.3776], ["C", 0.8333, 0.6667, 0.3776], ["C", 0.8333, 0.1667, 0.3776], ["Si", 1.0, 0.5, 0.3404], ["Si", 0.1667, 0.8333, 0.3404], ["Si", 0.0, 0.0, 0.3404], ["Si", 0.1667, 0.3333, 0.3404], ["Si", 0.3333, 0.6667, 0.3404], ["Si", 0.3333, 0.1667, 0.3404], ["Si", 0.5, 0.5, 0.3404], ["Si", 0.6667, 0.8333, 0.3404], ["Si", 0.5, 1.0, 0.3404], ["Si", 0.6667, 0.3333, 0.3404], ["Si", 0.8333, 0.6667, 0.3404], ["Si", 0.8333, 0.1667, 0.3404], ["C", 0.1667, 0.6667, 0.328], ["C", 0.3333, 0.0, 0.328], ["C", 0.1667, 0.1667, 0.328], ["C", 0.3333, 0.5, 0.328], ["C", 0.5, 0.8333, 0.328], ["C", 0.5, 0.3333, 0.328], ["C", 0.6667, 0.6667, 0.328], ["C", 0.8333, 0.0, 0.328], ["C", 0.6667, 0.1667, 0.328], ["C", 0.8333, 0.5, 0.328], ["C", 0.0, 0.8333, 0.328], ["C", 0.0, 0.3333, 0.328], ["H", 0.1667, 0.6667, 0.307], ["H", 0.3333, 0.0, 0.307], ["H", 0.1667, 0.1667, 0.307], ["H", 0.3333, 0.5, 0.307], ["H", 0.5, 0.8333, 0.307], ["H", 0.5, 0.3333, 0.307], ["H", 0.6667, 0.6667, 0.307], ["H", 0.8333, 0.0, 0.307], ["H", 0.6667, 0.1667, 0.307], ["H", 0.8333, 0.5, 0.307], ["H", 0.0, 0.8333, 0.307], ["H", 0.0, 0.3333, 0.307], ["Si", 0.0017, 0.5004, 0.9997], ["Si", 0.167, 0.8346, 0.001], ["Si", 0.0037, 0.0005, 0.0], ["Si", 0.165, 0.3317, 0.0005], ["Si", 0.3314, 0.6652, 0.9997], ["Si", 0.3364, 0.1672, 1.0], ["Si", 0.4988, 0.5016, 0.0006], ["Si", 0.6655, 0.8324, 0.0003], ["Si", 0.5034, 0.0019, 0.9999], ["Si", 0.6658, 0.3335, 0.9998], ["Si", 0.8347, 0.669, 0.9976], ["Si", 0.8353, 0.1655, 0.0001], ["C", 0.1671, 0.6676, 0.0122], ["C", 0.3361, 0.0008, 0.0124], ["C", 0.1694, 0.167, 0.0123], ["C", 0.3312, 0.4993, 0.0126], ["C", 0.4989, 0.8329, 0.012], ["C", 0.5005, 0.3348, 0.0122], ["C", 0.6684, 0.6674, 0.0118], ["C", 0.8346, 0.9985, 0.012], ["C", 0.6693, 0.1683, 0.0122], ["C", 0.8337, 0.5012, 0.0108], ["C", 0.9993, 0.8327, 0.0122], ["C", 0.9993, 0.3329, 0.0125], ["Si", 0.1669, 0.6668, 0.0493], ["Si", 0.334, 0.0001, 0.0494], ["Si", 0.1674, 0.1667, 0.0494], ["Si", 0.3326, 0.4997, 0.0494], ["Si", 0.4993, 0.8331, 0.0492], ["Si", 0.4998, 0.3335, 0.0493], ["Si", 0.6676, 0.667, 0.0491], ["Si", 0.8336, 0.9994, 0.0493], ["Si", 0.6674, 0.1672, 0.0493], ["Si", 0.8332, 0.5004, 0.0487], ["Si", 0.9991, 0.8328, 0.0492], ["Si", 0.9995, 0.3331, 0.0494], ["C", 0.1667, 0.5, 0.0617], ["C", 0.3333, 0.8333, 0.0617], ["C", 0.1667, 1.0, 0.0617], ["C", 0.3333, 0.3333, 0.0617], ["C", 0.5, 0.6667, 0.0617], ["C", 0.5, 0.1667, 0.0617], ["C", 0.6667, 0.5, 0.0617], ["C", 0.8333, 0.8333, 0.0617], ["C", 0.6667, 1.0, 0.0617], ["C", 0.8333, 0.3333, 0.0617], ["C", 0.0, 0.6667, 0.0617], ["C", 0.0, 0.1667, 0.0617], ["Si", 0.1667, 0.5, 0.0989], ["Si", 0.3333, 0.8333, 0.0989], ["Si", 0.1667, 1.0, 0.0989], ["Si", 0.3333, 0.3333, 0.0989], ["Si", 0.5, 0.6667, 0.0989], ["Si", 0.5, 0.1667, 0.0989], ["Si", 0.6667, 0.5, 0.0989], ["Si", 0.8333, 0.8333, 0.0989], ["Si", 0.6667, 1.0, 0.0989], ["Si", 0.8333, 0.3333, 0.0989], ["Si", 0.0, 0.6667, 0.0989], ["Si", 0.0, 0.1667, 0.0989], ["C", 0.1667, 0.6667, 0.1113], ["C", 0.3333, 0.0, 0.1113], ["C", 0.1667, 0.1667, 0.1113], ["C", 0.3333, 0.5, 0.1113], ["C", 0.5, 0.8333, 0.1113], ["C", 0.5, 0.3333, 0.1113], ["C", 0.6667, 0.6667, 0.1113], ["C", 0.8333, 0.0, 0.1113], ["C", 0.6667, 0.1667, 0.1113], ["C", 0.8333, 0.5, 0.1113], ["C", 0.0, 0.8333, 0.1113], ["C", 0.0, 0.3333, 0.1113], ["Si", 0.1667, 0.6667, 0.1483], ["Si", 0.3333, 0.0, 0.1483], ["Si", 0.1667, 0.1667, 0.1483], ["Si", 0.3333, 0.5, 0.1483], ["Si", 0.5, 0.8333, 0.1483], ["Si", 0.5, 0.3333, 0.1483], ["Si", 0.6667, 0.6667, 0.1483], ["Si", 0.8333, 0.0, 0.1483], ["Si", 0.6667, 0.1667, 0.1483], ["Si", 0.8333, 0.5, 0.1483], ["Si", 0.0, 0.8333, 0.1483], ["Si", 0.0, 0.3333, 0.1483], ["C", 1.0, 0.5, 0.1606], ["C", 0.1667, 0.8333, 0.1606], ["C", 0.0, 0.0, 0.1606], ["C", 0.1667, 0.3333, 0.1606], ["C", 0.3333, 0.6667, 0.1606], ["C", 0.3333, 0.1667, 0.1606], ["C", 0.5, 0.5, 0.1606], ["C", 0.6667, 0.8333, 0.1606], ["C", 0.5, 1.0, 0.1606], ["C", 0.6667, 0.3333, 0.1606], ["C", 0.8333, 0.6667, 0.1606], ["C", 0.8333, 0.1667, 0.1606], ["Si", 1.0, 0.5, 0.1978], ["Si", 0.1667, 0.8333, 0.1978], ["Si", 0.0, 0.0, 0.1978], ["Si", 0.1667, 0.3333, 0.1978], ["Si", 0.3333, 0.6667, 0.1978], ["Si", 0.3333, 0.1667, 0.1978], ["Si", 0.5, 0.5, 0.1978], ["Si", 0.6667, 0.8333, 0.1978], ["Si", 0.5, 1.0, 0.1978], ["Si", 0.6667, 0.3333, 0.1978], ["Si", 0.8333, 0.6667, 0.1978], ["Si", 0.8333, 0.1667, 0.1978], ["C", 0.1667, 0.6667, 0.2102], ["C", 0.3333, 0.0, 0.2102], ["C", 0.1667, 0.1667, 0.2102], ["C", 0.3333, 0.5, 0.2102], ["C", 0.5, 0.8333, 0.2102], ["C", 0.5, 0.3333, 0.2102], ["C", 0.6667, 0.6667, 0.2102], ["C", 0.8333, 0.0, 0.2102], ["C", 0.6667, 0.1667, 0.2102], ["C", 0.8333, 0.5, 0.2102], ["C", 0.0, 0.8333, 0.2102], ["C", 0.0, 0.3333, 0.2102], ["H", 0.1667, 0.6667, 0.2312], ["H", 0.3333, 0.0, 0.2312], ["H", 0.1667, 0.1667, 0.2312], ["H", 0.3333, 0.5, 0.2312], ["H", 0.5, 0.8333, 0.2312], ["H", 0.5, 0.3333, 0.2312], ["H", 0.6667, 0.6667, 0.2312], ["H", 0.8333, 0.0, 0.2312], ["H", 0.6667, 0.1667, 0.2312], ["H", 0.8333, 0.5, 0.2312], ["H", 0.0, 0.8333, 0.2312], ["H", 0.0, 0.3333, 0.2312], ["O", 0.0688, 0.5117, 0.6137], ["O", 0.9961, 0.7374, 0.7938], ["O", 0.49, 0.2886, 0.9133], ["Nb", 0.6673, 0.9926, 0.9417], ["Ta", 0.5328, 0.7294, 0.5961], ["Nb", 0.6918, 0.0973, 0.6005], ["O", 0.7449, 0.5792, 0.8322], ["O", 0.8902, 0.9423, 0.6563], ["O", 0.0304, 0.3349, 0.9238], ["O", 0.9799, 0.0326, 0.8694], ["O", 0.5267, 0.2852, 0.8509], ["O", 0.6033, 0.2283, 0.7958], ["O", 0.3223, 0.0092, 0.6089], ["O", 0.9569, 0.2383, 0.8292], ["O", 0.4301, 0.7778, 0.6215], ["O", 0.9912, 0.8713, 0.8361], ["Ta", 0.6457, 0.4774, 0.5962], ["Nb", 0.3807, 0.2204, 0.8802], ["O", 0.4492, 0.3702, 0.8038], ["O", 0.3275, 0.6552, 0.9672], ["O", 0.1812, 0.1775, 0.8225], ["Nb", 0.427, 0.2425, 0.7228], ["O", 0.0238, 0.0127, 0.9677], ["Nb", 0.3462, 0.8931, 0.6328], ["O", 0.8408, 0.0235, 0.9261], ["Nb", 0.9958, 0.078, 0.8336], ["O", 0.3121, 0.1654, 0.5695], ["O", 0.148, 0.7562, 0.6286], ["Nb", 0.1683, 0.0254, 0.5925], ["O", 0.822, 0.5075, 0.9193], ["Ta", 0.9934, 0.341, 0.5948], ["O", 0.5475, 0.3407, 0.6232], ["O", 0.0414, 0.8461, 0.9185], ["O", 0.3446, 0.017, 0.9278], ["Nb", 0.8316, 0.668, 0.926], ["O", 0.8401, 0.7473, 0.8889], ["O", 0.8906, 0.9801, 0.8019], ["O", 0.6454, 0.1414, 0.9248], ["O", 0.5323, 0.8284, 0.925], ["Ta", 0.0193, 0.8709, 0.8747], ["O", 0.5455, 0.0132, 0.5722], ["O", 0.7943, 0.2962, 0.6051], ["Nb", 0.1728, 0.9796, 0.9429], ["O", 0.5232, 0.0171, 0.9676], ["O", 0.5139, 0.5054, 0.5706], ["Nb", 0.9106, 0.9711, 0.6236], ["Nb", 0.6218, 0.3881, 0.8208], ["O", 0.3012, 0.3216, 0.8751], ["O", 0.5996, 0.6207, 0.6135], ["Nb", 0.5187, 0.1919, 0.9414], ["O", 0.3295, 0.0607, 0.7269], ["O", 0.6651, 0.8204, 0.5681], ["O", 0.7175, 0.4969, 0.78], ["O", 0.3698, 0.6717, 0.5716], ["Nb", 0.0085, 0.6564, 0.6007], ["O", 0.6481, 0.3481, 0.5698], ["O", 0.9043, 0.3591, 0.7728], ["O", 0.1381, 0.3421, 0.5711], ["O", 0.1722, 0.0783, 0.7758], ["O", 0.3448, 0.1583, 0.9675], ["O", 0.3255, 0.5245, 0.9248], ["O", 0.4929, 0.5134, 0.9689], ["O", 0.0128, 0.0084, 0.5692], ["Nb", 0.5237, 0.2185, 0.6551], ["Nb", 0.716, 0.341, 0.7684], ["O", 0.1657, 0.8484, 0.969], ["O", 0.384, 0.001, 0.663], ["O", 0.8394, 0.6799, 0.9654], ["Nb", 0.9863, 0.9033, 0.7811], ["O", 0.4434, 0.2705, 0.6847], ["O", 0.0351, 0.7031, 0.8607], ["O", 0.8371, 0.4207, 0.8207], ["Nb", 0.9552, 0.6472, 0.8274], ["Nb", 0.0193, 0.1792, 0.9414], ["O", 0.1004, 0.581, 0.8178], ["O", 0.5639, 0.078, 0.6268], ["O", 0.1297, 0.1148, 0.619], ["O", 0.8302, 0.5539, 0.6159], ["O", 0.8385, 0.149, 0.9678], ["O", 0.1416, 0.8193, 0.5724], ["O", 0.1486, 0.3213, 0.9684], ["O", 0.616, 0.2942, 0.7356], ["O", 0.7045, 0.9217, 0.6116], ["Ta", 0.0024, 0.3923, 0.8058], ["O", 0.3525, 0.3184, 0.7501], ["O", 0.8249, 0.6427, 0.5714], ["O", 0.1611, 0.3685, 0.7893], ["O", 0.9237, 0.1675, 0.6158], ["O", 0.9822, 0.8454, 0.6095], ["Nb", 0.4921, 0.6412, 0.942], ["O", 0.6501, 0.8314, 0.9679], ["O", 0.6457, 0.3218, 0.9675], ["Nb", 0.2714, 0.2764, 0.7855], ["O", 0.2303, 0.0251, 0.8778], ["O", 0.1553, 0.1407, 0.926], ["O", 0.1496, 0.6552, 0.9197], ["O", 0.6341, 0.628, 0.9237], ["O", 0.9868, 0.5004, 0.57], ["O", 0.0182, 0.5073, 0.968], ["Nb", 0.1515, 0.5296, 0.9399], ["O", 0.8424, 0.1786, 0.5684], ["O", 0.6904, 0.2743, 0.6674], ["O", 0.8983, 0.8545, 0.7518]]}, "definitions": "The barrier for holes is the channel's valence edge less the insulator's, and that for electrons is the insulator's conduction edge less the channel's. By our own rule, the glass's valence edge passes over one filled level for every 20 anions, which in oxides usually puts it 0.2 to 0.7 eV under the highest, and with nitrogen can put it further. Its conduction edge passes over up to as many empty levels that are spread over fewer than ten atoms.", "run_times": ["r²SCAN and HSE06 on the channel's crystal (8 atoms): 8 s on 16 vCPUs (Intel Xeon).", "melt, quench and vibrations of the glass with PET-MAD, 6 runs (105 atoms): 850 to 2,890 s each on 4 vCPUs (AMD EPYC, Intel Xeon).", "r²SCAN relaxation of the glass in the DFT code, 6 runs (105 atoms): 214 to 764 s each on 16 vCPUs (AMD EPYC, Intel Xeon).", "levels of the glass in the DFT code, once with HSE06 and twice with dielectric-dependent PBE0, 6 runs (105 atoms): 308 to 757 s each on 16 vCPUs (AMD EPYC, Intel Xeon).", "melt and quench of the insulator on the channel with PET-MAD, 10 runs (271 atoms): 1,265 to 3,935 s each on 16 vCPUs (AMD EPYC).", "r²SCAN relaxation of the stack in the DFT code, 10 runs (367 atoms): 213 to 912 s each on 16 vCPUs (AMD EPYC, Intel Xeon)."]}